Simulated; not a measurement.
{"formula": "TiW", "space_group": "Fd-3m", "property": "core-level shift in X-ray photoemission", "of": {"line": "W 4f", "reference": "tungsten, in space group 229"}, "method": {"name": "r²SCAN without spin–orbit coupling, with a core electron lifted to the Fermi level on one atom in a supercell of 32 atoms, and the valence electrons relaxed (ΔSCF). Our own script subtracts the reference crystal's result", "program": "VASP 6.6.1", "known_error": "Our only tests on magnets were ten lines of Fe, Co, Ni, NiO, Co₃Sn₂S₂, CuBi₂O₄ and VN (to which r²SCAN gives moments), of which divalent Cu's lay 1.5 eV below the measured one, and the others from 0.7 below to 0.4 above, while in ionic oxides without moments most lines were about 1 eV too high."}, "notes": ["A positive shift is a higher binding energy than the reference's. The initial-state part is from the level's depth in the ground state, and the screening part is positive where the hole is screened less well than in the reference. Satellites, vibrations and surfaces are left out.", "The level's depth is from the crystal's own cell, and the screening part from two runs of the supercell with the same settings, with the hole and without. There the hole's atom is a species of its own, and the others may have softer PAW files.", "The reference was calculated at its measured structure.", "The remaining notes are on the crystal's structure and ground state.", "r²SCAN can give a metal moments that are too large, or that the real one lacks, and can choose the wrong order."], "values": {"binding_energy_from_the_fermi_level_eV": 30.46, "binding_energy_shift_eV": -0.94, "initial_state_part_eV": -0.82, "screening_part_eV": -0.12, "counted_from": "the Fermi level", "reference_counted_from": "the Fermi level"}, "structure": {"origin_choice": 2, "cell": {"a": 6.366}, "sites": [["Ti", "8a", 0.125, 0.125, 0.125], ["W", "8b", 0.375, 0.375, 0.375]], "relaxed_in": "r²SCAN", "starting_structure": "an ordered model of a disordered alloy, made by putting other elements into a structure from the Materials Project or the Crystallography Open Database and relaxing it with the learned potential PET-OMat"}, "ground_state": {"method": "r²SCAN", "program": "our DFT code", "energy_above_hull_meV_per_atom": 36, "magnetic_order": "ferromagnetic"}, "notes_on_the_results": {"notes": ["The spins were started in the crystal's ferromagnetic order. The reference, tungsten, is calculated with no moments allowed, so any shift includes what the moments themselves do."]}, "run_times": {"this_property": ["VASP, r²SCAN ground state with its core levels, 2 runs: 26 s (1 atom, 24×24×24 k-mesh) and 2.8 min (4 atoms, 15×15×15 k-mesh, spin-polarised) on 16 vCPUs (AMD EPYC).", "VASP, r²SCAN ΔSCF core-level binding energy from a ground state and a core-hole run, 2 runs (4×4×4 k-mesh): 5.2 min (27 atoms) and 21 min (32 atoms, spin-polarised) on 16 vCPUs.", "Together these used 7.9 vCPU-hours.", "Its runs, timed or not, include those on its reference."]}}